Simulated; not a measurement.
{"formula": "Mg4ZnGa2", "space_group": "R-3m", "property": "relaxed structure and formation energy", "method": {"name": "r²SCAN", "program": "dft", "known_error": "On alloys and other crystals with few anions or none in our tests, it missed measured formation enthalpies by 0.05 eV per atom and volumes by 1.5% on average. Its competing phases and elements may have used any of our builds. Put on one zero, their energies agreed within 0.13 meV per atom in nine of ten, but about one magnetic run in fifty ended in another state."}, "notes": ["A learned potential took the relaxation's first steps, and DFT finished it. No distortion of lower symmetry was looked for, except any that an order of spins or orbitals brings, so the crystal may be unstable against one.", "The hull is built from a list of measured and predicted phases of these elements, in the same method. Most of those were relaxed by a learned potential and then loosely by DFT, which in a few left the potential's cell as it was.", "The states at the Fermi level are averaged over about 0.1 eV.", "A label such as Mg1 counts that element's sites, in the structure's order.", "The formation energy is relative to hcp Mg, hcp Zn and α-Ga.", "Our list of phases has no other structure of this formula, so none was compared."], "values": {"formation_energy_eV_per_atom": -0.091, "energy_above_hull_meV_per_atom": 68, "cohesive_energy_eV_per_atom": 2.09, "band_gap_eV": 0.0, "states_at_fermi_level_per_eV_per_atom": 0.36, "unenhanced_sommerfeld_coefficient_mJ_per_K2_per_mol_of_atoms": 0.85, "density_g_per_cm3": 3.62, "volume_Å3_per_atom": 19.78, "magnetic_order": "none", "dimensions_of_bonding": 3, "is_polar": false, "nearest_neighbours_Å": {"Mg–Ga": 2.78, "Mg–Zn": 2.84}, "neighbours": {"Mg1": "4 Ga (1 at 2.78 and 3 at 2.84 Å), 1 Zn at 2.87 Å and 6 Mg (3 at 3.20 and 3 at 3.25 Å)", "Mg2": "4 Ga (3 at 2.80 and 1 at 2.88 Å), 3 Zn at 2.84 Å and 6 Mg (3 at 3.25 and 3 at 3.33 Å)", "Zn": "8 Mg (6 at 2.84 and 2 at 2.87 Å) and 6 Ga at 3.26 Å", "Ga": "8 Mg at 2.78 to 2.88 Å and 3 Zn at 3.26 Å"}, "lowest_mixture_of_other_formulas": [{"formula": "Mg2Ga", "space_group": "P-62c", "share_of_atoms": 0.643, "formation_energy_eV_per_atom": -0.154, "structure_is_from": "the Materials Project"}, {"formula": "MgZn2", "space_group": "P6_3/mmc", "share_of_atoms": 0.214, "formation_energy_eV_per_atom": -0.165, "structure_is_from": "the Materials Project"}, {"formula": "MgGa", "space_group": "Cmcm", "share_of_atoms": 0.143, "formation_energy_eV_per_atom": -0.173, "structure_is_by_analogy": true}], "energy_above_that_mixture_meV_per_atom": 68}, "structure": {"cell": {"a": 4.609, "c": 22.584}, "sites": [["Mg", "6c", 0, 0, 0.1271], ["Mg", "6c", 0, 0, 0.3776], ["Zn", "3a", 0, 0, 0], ["Ga", "6c", 0, 0, 0.2501]], "relaxed_in": "r²SCAN", "before_relaxation": {"source": "a calculated one from the Alexandria database", "space_group": "R-3m", "cell": {"a": 4.651, "c": 22.898}, "sites": [["Mg", "6c", 0, 0, 0.1276], ["Mg", "6c", 0, 0, 0.3779], ["Zn", "3a", 0, 0, 0], ["Ga", "6c", 0, 0, 0.2503]]}}, "notes_on_the_results": {"notes": ["No moments survive from a start with parallel spins."]}, "run_times": {"relaxation_and_ground_state": ["The learned potential PET-MAD, first guess at the structure, which DFT may not use (7 atoms): 13 s on 4 vCPUs (AMD EPYC).", "r²SCAN single point, 4 runs (7 atoms): from 4 s (256 k-points, light settings) to 7 s (864 k-points) on 4 vCPUs (AMD EPYC), summing to 22 s.", "r²SCAN relaxation (7 atoms, 256 k-points, 4 steps): 7 s on 4 vCPUs (AMD EPYC).", "r²SCAN single point with band energies (7 atoms, 392 k-points, bands at 154 k-points): 11 s on 4 vCPUs (AMD EPYC).", "Together these used 3.5 vCPU-minutes."]}}